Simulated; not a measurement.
{"formula": "Ca2RhN2", "space_group": "I4/mmm", "property": "electric field gradients and quadrupole couplings", "method": {"name": "r²SCAN", "program": "dft", "known_error": "In our tests on 74 crystals, none a known magnet or with a U, 83 quadrupole couplings lay typically 10% from the measured ones, but small ones can be far off, and in four salts with nearly degenerate d orbitals Fe's Mössbauer splittings were mostly 1.6 to 3 times too large."}, "notes": ["The gradients are for atoms at rest. Vzz is the tensor's principal value of largest size. A coupling is the size of eQVzz/h, for the isotope's tabulated quadrupole moment Q (Stone, IAEA, INDC(NDS)-0833, 2021).", "The gradients are those of the magnetic state, whose order, uneven filling of the orbitals or slight distortion can give a site a gradient or an asymmetry that the structure's symmetry forbids. Where it makes a site's atoms differ, the largest is given. An NQR line leaves out the hyperfine field of that order, which would split it.", "The remaining notes are on the crystal's structure and ground state.", "r²SCAN can give a metal moments that are too large, or that the real one lacks, and can choose the wrong order."], "caution": "Some of these results are doubtful; see the notes after them.", "values": {"sites": {"Ca": {"Vzz_1e21_V_per_m2": 0.97, "asymmetry": 0.0, "isotope": "43Ca", "quadrupole_coupling_size_MHz": 0.958, "highest_NQR_line_MHz": 0.205}, "Rh": {"Vzz_1e21_V_per_m2": -15.7, "asymmetry": 0.0}, "N": {"Vzz_1e21_V_per_m2": -4.67, "asymmetry": 0.0, "Vzz_axis": "along c (towards a neighbouring Rh)", "isotope": "14N", "quadrupole_coupling_size_MHz": 2.31, "highest_NQR_line_MHz": 1.73}}}, "structure": {"cell": {"a": 3.581, "c": 12.352}, "sites": [["Ca", "4e", 0, 0, 0.3491], ["Rh", "2a", 0, 0, 0], ["N", "4e", 0, 0, 0.1507]], "relaxed_in": "r²SCAN", "starting_structure": "a calculated one, made by putting other elements into a structure from the Materials Project or the Crystallography Open Database and relaxing it with the learned potential PET-OMat"}, "ground_state": {"method": "r²SCAN", "program": "dft", "energy_above_hull_meV_per_atom": 55, "magnetic_order": "antiferromagnetic"}, "notes_on_the_results": {"notes": ["By Löwdin's projections, N's p orbital along the axis of Vzz holds 1.50 electrons, and the two across it 1.34 each on average. These counts move charge from anions to cations, so they compare only between sites with like neighbours, and to about 0.03 electron. In our tests an imbalance of under 0.2 electron followed the gradient poorly.", "At Ca and Rh, a coarser mesh of k-points may change the gradient by up to a quarter, or by 0.04 × 10²¹ V/m² where it is small.", "The remaining notes are on the crystal's structure and ground state.", "The Rh ions lie on a symmetry axis and, by a rough count from the net moment, may have their d level partly filled. Uniform strains that split it led to no clearly lower state, but no run started from a Jahn–Teller distortion that alternates from ion to ion. So r²SCAN could have missed a gap that needs such a distortion, or an order of the orbitals or charges.", "The ground state leaves out spin–orbit coupling, which is strong on Rh, and can change or remove the moments, and with them the order and any gap."]}, "run_times": {"this_property": ["r²SCAN single point with electric field gradients, 2 runs (10 atoms, spin-polarised): 27 s (1,176 k-points) and 42 s (2,560 k-points) on 16 vCPUs (AMD EPYC).", "r²SCAN single point (10 atoms, 600 k-points, spin-polarised): 17 s on 16 vCPUs (AMD EPYC).", "Together these used 23 vCPU-minutes."]}}